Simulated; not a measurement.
{"material": "amorphous La₂O₃", "defect": "F in place of O", "method": "These results are calculated by density functional theory, in the hybrid HSE06 unless a key names another functional. The film is modelled by 6 periodic cells, with no surface, which were chosen from 9 for a low energy and a wide gap. First the learned potential PET-MAD-S 1.6 quenched them from the melt at about 400 K/ps, with springs to keep hot anions from pairing. r²SCAN then aged each by keeping whichever of over 100 local disturbances lowered it, and r²SCAN+rVV10 relaxed it to zero stress. Plain r²SCAN then relaxed its atoms once more. Each site is a random O atom of a cell. The film only relaxes about the defect, and isn't melted or annealed with it, so an impurity that was there during growth may be bonded otherwise. Our plane-wave PAW DFT code relaxed each charge at fixed volume and spin, first in r²SCAN (500 eV) from distorted starts and from the neighbouring charges' structures, and then in HSE06 (450 eV) from the best of those, at Γ. Spin–orbit coupling and zero-point motion are left out. Charged cells have Kumagai and Oba's correction, and vertical levels that of Gake et al., both in our own code, with the film's dielectric constants from perturbation theory in r²SCAN, at Γ in one to three of its cells.", "known_error": "In our tests, mostly on vacancies, H and main-group guests in oxides and nitrides, a site's thermodynamic level in HSE06 moved by 0.05 eV in VASP at the same structures (root mean square), by 0.2 in a cell four times as large, and by 0.2 with 60% more starts, which moved a mean of six sites by 0.1. Most hardly moved, and a few by 1 eV or more. Those starts moved HSE06's vertical levels by 0.4 eV, and formation energies in both HSE06 and r²SCAN by 0.2, apart from two sites in Si₃N₄. Where we compared them, HSE06's gaps of such cells lay from about 1.5 eV under measured ones (SiO₂ and AlN) to about 1 over (Nb₂O₅), so whether a level near an edge is in a real film's gap isn't settled.", "check_against_measurements": "In HSE06, eleven vertical levels in amorphous oxides were 0.9 eV from measured absorption, photoemission and detrapping energies (root mean square), which misses our bar of 0.6, though an absorption also has the attraction that these leave out. The error in a change was 1.2 eV, against 2.1 for predicting none. HSE06's thermodynamic levels in two silicate glasses failed against redox potentials in melts: under 80% of pairs were in order, and changes were worse than predicting none. A melt compensates each charge and these cells don't, and the errors follow the defect's charge, by about 1 eV for each unit.", "definitions": "A level is the Fermi level at which two relaxed charges are equal in energy, whatever barrier lies between them. A vertical level keeps the atoms of its first charge, and has no attraction between electron and hole. Each method's edges are its own highest filled and lowest empty levels of the same cell with nothing added. They can be tail states, and they and the film's own traps can lie on the miscoordinated atoms that a fast quench leaves. U is the level at which a charge gains an electron less that at which it loses one. It is given only at sites where every carrier is on or beside the defect, so its mean needn't be the difference of the mean levels. A carrier counts as spread if under about half of it lies in a sphere of 15 atoms' volume. So small a cell can't hold a shallow, hydrogen-like state. A state with no unpaired electron is spin-restricted. Each method has its own state of each charge, which is the lowest that it found, except that one with a spread carrier has to be 0.7 eV lower to count, and one with a carrier trapped elsewhere 0.5 eV. Charges that weren't tried can be lower, as the film itself can trap further carriers. A bond is any contact within 0.45 Å of the covalent radii's sum that no third atom bridges at over 80°. Formation energies have the Fermi level at the method's own valence edge, and exchange atoms with F₂ molecules and O₂ molecules. They leave out what the glass itself gained, where undoing the defect shows a gain. An atom's spin or share is that in its Voronoi cell.", "charges_tried": ["+1", "0", "−1"], "site": "6 of 6", "place_angstrom": [11.13, 8.57, 9.47], "bonds_of_the_O_that_was_there_in_r2scan": "La at 2.45, La at 2.50, La at 2.52, La at 2.68 Å", "the_host_cells_atoms_by_number_of_bonds_in_r2scan": {"La": {"5": 3, "6": 23, "7": 14, "8": 2}, "O": {"3": 3, "4": 44, "5": 16}}, "structure_before_relaxing_made_from_the_r2scan_host": {"lattice_angstrom": [[11.763, 0.133, 0.508], [0.148, 12.619, -0.641], [0.507, -0.644, 12.442]], "positions_angstrom": {"La1": [4.9, 6.65, 0.11], "La2": [3.25, 6.05, 3.95], "La3": [11.26, 0.66, 9.32], "La4": [10.27, 8.8, 2.62], "La5": [2.39, 3.33, 6.77], "La6": [8.41, 4.09, 10.87], "La7": [2.24, -0.14, 11.68], "La8": [8.56, 5.63, 2.0], "La9": [11.44, 1.19, 5.77], "La10": [11.15, 10.33, 11.17], "La11": [7.39, 9.09, 0.15], "La12": [10.57, 4.49, 8.13], "La13": [5.77, 4.69, 7.75], "La14": [5.37, 11.52, 13.13], "La15": [9.02, 0.75, 11.76], "La16": [5.88, 3.0, 1.33], "La17": [10.83, 2.67, 1.48], "La18": [8.22, 11.24, 5.18], "La19": [4.63, 0.29, 8.05], "La20": [3.09, 0.0, 4.68], "La21": [10.42, 10.08, 7.62], "La22": [5.29, 2.91, 4.64], "La23": [7.67, 7.21, 9.2], "La24": [2.41, 2.78, 2.23], "La25": [2.46, 9.59, 0.31], "La26": [1.73, 9.49, 4.25], "La27": [8.2, 12.56, 1.99], "La28": [4.46, 2.84, 10.71], "La29": [0.79, 7.15, 7.1], "La30": [11.17, 6.83, 11.3], "La31": [8.42, 7.64, 5.76], "La32": [1.03, 3.37, 10.28], "La33": [7.15, 10.84, 9.11], "La34": [8.69, 2.94, 4.54], "La35": [11.38, 5.59, 4.7], "La36": [5.13, 8.79, 6.54], "La37": [3.19, 6.36, 9.71], "La38": [1.31, 6.09, 0.81], "La39": [11.7, 11.97, 2.15], "La40": [7.97, 1.79, 7.76], "La41": [2.54, 10.24, 7.99], "La42": [5.28, 9.07, 2.79], "O43": [1.47, 4.91, 2.9], "O44": [10.33, 1.34, 3.71], "O45": [7.55, 0.8, 4.77], "O46": [3.27, 7.17, 1.8], "O47": [4.41, 1.22, 3.04], "O48": [1.11, 7.24, 4.57], "O49": [9.79, 9.48, 5.41], "O50": [9.73, 9.42, 0.28], "O51": [0.74, 4.85, 6.16], "O52": [6.69, 0.79, 0.65], "O53": [1.86, 7.25, 11.5], "O54": [3.02, 7.94, 7.86], "O55": [6.02, 2.31, 9.01], "O56": [9.95, 2.95, 6.5], "O57": [3.56, 10.74, 2.41], "O58": [0.97, 1.09, 1.41], "O59": [6.95, 3.37, 6.25], "O60": [6.77, 7.31, 1.73], "O61": [8.06, 9.31, 7.71], "O62": [3.36, 11.28, 6.01], "O63": [6.32, 3.8, 12.03], "O64": [1.75, 2.03, 4.67], "O65": [10.68, 6.77, 1.2], "O66": [4.11, 1.57, 6.24], "O67": [8.5, 3.43, 0.53], "O68": [10.13, 4.22, 3.13], "O69": [8.18, 4.81, 8.68], "O70": [12.67, 11.51, 9.62], "O71": [6.72, 9.39, 4.86], "O72": [3.74, 2.07, 0.28], "O73": [3.93, 10.87, 11.56], "O74": [0.88, 9.51, 6.49], "O75": [3.46, 4.86, 11.63], "O76": [0.66, 9.4, 2.09], "O77": [10.22, 12.44, 6.68], "O78": [3.91, 8.33, 4.59], "O79": [7.13, 3.88, 3.13], "O80": [4.99, 10.53, 8.24], "O81": [4.28, 4.15, 2.76], "O82": [9.38, 6.87, 3.82], "O83": [7.45, 9.13, 10.51], "O84": [1.0, 11.84, 3.81], "O85": [10.2, 6.61, 6.96], "O86": [9.74, 0.25, 0.97], "O87": [6.65, 10.83, 1.75], "O88": [8.63, 6.46, 11.32], "O89": [9.62, 11.54, 9.63], "O90": [4.85, 8.98, 0.29], "O91": [0.86, 3.81, 0.19], "O92": [3.5, 4.12, 8.79], "O93": [6.42, 6.92, 7.04], "O94": [0.72, 11.12, -0.45], "O95": [9.54, 11.03, 2.99], "O96": [9.22, 2.01, 9.71], "O97": [11.63, 1.48, 11.48], "O98": [3.16, 1.04, 9.76], "O99": [0.98, 5.73, 9.03], "O100": [10.74, 4.51, 10.67], "O101": [6.94, -0.33, 7.74], "O102": [5.66, 6.17, 9.94], "O103": [4.16, 4.63, 5.79], "O104": [12.28, 2.61, 8.56], "F105": [11.13, 8.57, 9.47]}}, "gap_in_hse06_ev": 4.62, "gap_in_r2scan_ev": 3.64, "levels": [{"charges": "+1/0", "above_valence_edge_in_hse06_ev": 4.01, "below_conduction_edge_in_hse06_ev": 0.62, "above_valence_edge_in_r2scan_ev": 3.15, "notes_on_hse06": ["Here a carrier lies mainly on the film's atoms beyond the defect's first neighbours at charge 0, in a trap that the film has anyway or that the defect made."]}, {"charges": "0/−1", "above_valence_edge_in_hse06_ev": 3.95, "below_conduction_edge_in_hse06_ev": 0.68, "above_valence_edge_in_r2scan_ev": 3.22, "notes_on_hse06": ["Here a carrier lies mainly on the film's atoms beyond the defect's first neighbours at charge 0 and −1, in a trap that the film has anyway or that the defect made."]}, {"charges": "+1/−1", "above_valence_edge_in_hse06_ev": 3.98, "below_conduction_edge_in_hse06_ev": 0.65, "above_valence_edge_in_r2scan_ev": 3.18, "notes_on_hse06": ["Here a carrier lies mainly on the film's atoms beyond the defect's first neighbours at charge −1, in a trap that the film has anyway or that the defect made."]}], "gained_by_the_glass_itself_in_r2scan_ev": 0.03, "states_in_hse06": [{"charge": "+1", "unpaired_electrons": 0, "lowest_of_the_charges_tried_at_fermi_levels": "below 3.98 eV", "formation_energy_in_hse06_ev": -4.53, "formation_energy_in_r2scan_ev": -3.61, "correction_included_in_hse06_ev": 0.06, "bonds_of_the_added_F": "La at 2.54, La at 2.68, La at 2.77 Å", "unpaired_electrons_tried_in_either_method": [0], "starts": {"HSE06": 1, "r²SCAN": 9}, "largest_force_ev_per_angstrom": 0.013, "relaxed_positions_of_atoms_that_moved_over_0.15_angstrom": {"La2": [3.29, 5.78, 3.99], "La3": [11.24, 0.93, 9.46], "La4": [10.47, 8.75, 3.01], "La5": [2.5, 3.51, 6.86], "La6": [8.57, 4.26, 10.99], "La7": [2.39, 0.01, 11.77], "La8": [8.5, 5.72, 2.14], "La9": [11.51, 1.43, 5.79], "La10": [10.98, 10.66, 11.05], "La11": [7.44, 9.19, 0.32], "La13": [6.0, 4.78, 7.57], "La14": [5.45, 11.3, 13.47], "La15": [8.34, 0.85, 11.51], "La17": [10.67, 2.72, 1.26], "La18": [7.77, 11.05, 4.6], "La19": [4.63, 0.06, 8.13], "La20": [3.01, -0.06, 4.85], "La21": [10.43, 10.49, 7.32], "La22": [5.39, 2.59, 4.74], "La23": [7.55, 7.34, 9.43], "La24": [2.4, 2.65, 2.42], "La25": [2.39, 9.67, 0.14], "La26": [1.74, 9.47, 4.07], "La27": [8.36, 12.66, 1.83], "La28": [4.61, 2.73, 10.69], "La29": [0.9, 7.06, 6.91], "La30": [11.12, 7.0, 11.56], "La31": [8.48, 7.69, 5.99], "La32": [1.12, 3.55, 10.33], "La35": [11.33, 5.47, 4.61], "La36": [4.94, 8.72, 6.54], "La40": [7.98, 1.32, 7.87], "La41": [2.31, 10.19, 7.93], "La42": [5.13, 8.82, 2.84], "O43": [1.5, 4.79, 2.76], "O44": [10.16, 1.3, 3.54], "O45": [7.32, 0.89, 4.45], "O46": [3.38, 7.03, 1.81], "O47": [4.23, 1.07, 3.16], "O48": [0.44, 7.55, 3.77], "O49": [9.54, 9.65, 5.3], "O50": [9.68, 9.6, -0.1], "O51": [1.58, 5.3, 5.59], "O52": [6.53, 0.83, 0.9], "O55": [6.47, 1.0, 9.72], "O56": [10.39, 3.53, 5.96], "O57": [3.58, 10.65, 2.69], "O58": [0.86, 1.26, 1.36], "O59": [7.12, 3.05, 6.5], "O61": [8.47, 9.16, 7.96], "O62": [3.33, 11.13, 6.1], "O65": [10.51, 7.08, 1.35], "O66": [4.14, 1.45, 6.37], "O67": [8.44, 3.4, 0.38], "O69": [8.17, 5.05, 8.79], "O70": [12.18, 11.38, 9.05], "O71": [6.56, 9.12, 4.89], "O72": [3.56, 2.29, 0.28], "O73": [3.93, 10.96, 11.88], "O74": [0.78, 9.4, 6.33], "O75": [3.25, 4.64, 11.47], "O76": [0.78, 9.65, 1.86], "O77": [10.26, 12.83, 6.69], "O78": [3.67, 8.11, 4.66], "O81": [4.31, 3.93, 2.93], "O82": [9.24, 6.83, 3.99], "O83": [7.44, 9.33, 10.71], "O85": [10.46, 6.44, 6.88], "O86": [9.49, 0.49, 0.53], "O87": [6.76, 10.75, 2.17], "O88": [8.61, 6.58, 11.46], "O89": [9.35, 11.84, 9.41], "O90": [4.85, 9.11, 0.45], "O91": [0.13, 4.42, 0.01], "O92": [4.08, 4.03, 8.7], "O93": [6.44, 7.04, 7.16], "O94": [0.67, 11.28, -0.71], "O95": [9.66, 10.99, 2.74], "O96": [9.26, 2.28, 9.63], "O97": [12.15, 1.55, 11.47], "O99": [1.38, 5.29, 8.47], "O100": [10.82, 4.81, 10.52], "O101": [6.95, -0.7, 7.36], "O102": [5.54, 6.45, 10.14], "O103": [4.46, 4.51, 5.79], "O104": [12.18, 2.59, 8.17], "F105": [11.44, 8.5, 9.53]}}, {"charge": "0", "unpaired_electrons": 1, "carriers": "some trapped elsewhere in the film", "formation_energy_in_hse06_ev": -0.53, "formation_energy_in_r2scan_ev": -0.46, "bonds_of_the_added_F": "La at 2.58, La at 2.63, La at 2.79 Å", "atoms_with_most_spin": [{"atom": "La13", "spin": 0.21, "from_the_added_atom_angstrom": 6.8, "bonds": "O at 2.32, O at 2.38, O at 2.40, O at 2.46, O at 2.58, O at 3.01 Å"}, {"atom": "La28", "spin": 0.2, "from_the_added_atom_angstrom": 7.6, "bonds": "O at 2.40, O at 2.42, O at 2.42, O at 2.44, O at 2.44, O at 3.15 Å"}, {"atom": "La40", "spin": 0.1, "from_the_added_atom_angstrom": 6.8, "bonds": "O at 2.34, O at 2.34, O at 2.39, O at 2.47, O at 2.52 Å"}, {"atom": "La6", "spin": 0.1, "from_the_added_atom_angstrom": 5.4, "bonds": "O at 2.39, O at 2.40, O at 2.42, O at 2.43, O at 2.47, O at 2.48 Å"}], "unpaired_electrons_tried_in_either_method": [1], "starts": {"HSE06": 4, "r²SCAN": 21}, "largest_force_ev_per_angstrom": 0.018, "relaxed_positions_of_atoms_that_moved_over_0.15_angstrom": {"La2": [3.31, 5.76, 3.99], "La3": [11.23, 0.88, 9.43], "La4": [10.47, 8.72, 2.96], "La5": [2.5, 3.47, 6.82], "La7": [2.43, 0.02, 11.76], "La9": [11.47, 1.37, 5.74], "La10": [11.01, 10.59, 11.05], "La11": [7.47, 9.17, 0.33], "La13": [6.0, 4.72, 7.64], "La14": [5.46, 11.27, 13.46], "La15": [8.37, 0.73, 11.52], "La17": [10.68, 2.72, 1.21], "La18": [7.78, 11.02, 4.61], "La19": [4.62, 0.05, 8.13], "La20": [3.01, -0.05, 4.84], "La21": [10.42, 10.45, 7.32], "La22": [5.4, 2.59, 4.75], "La23": [7.56, 7.33, 9.43], "La24": [2.41, 2.64, 2.4], "La25": [2.39, 9.67, 0.12], "La26": [1.73, 9.46, 4.04], "La27": [8.37, 12.65, 1.86], "La29": [0.91, 7.07, 6.87], "La30": [11.1, 6.9, 11.52], "La31": [8.49, 7.64, 5.97], "La32": [1.12, 3.51, 10.27], "La35": [11.34, 5.45, 4.58], "La36": [4.96, 8.66, 6.55], "La40": [7.91, 1.31, 7.91], "La41": [2.34, 10.17, 7.92], "La42": [5.13, 8.81, 2.84], "O43": [1.52, 4.79, 2.76], "O44": [10.19, 1.28, 3.59], "O45": [7.33, 0.91, 4.45], "O46": [3.4, 7.04, 1.82], "O47": [4.23, 1.06, 3.15], "O48": [0.45, 7.54, 3.74], "O49": [9.54, 9.61, 5.28], "O50": [9.72, 9.51, -0.09], "O51": [1.59, 5.28, 5.58], "O52": [6.55, 0.78, 0.93], "O55": [6.59, 0.54, 9.84], "O56": [10.43, 3.52, 5.96], "O57": [3.57, 10.64, 2.69], "O58": [0.86, 1.25, 1.33], "O59": [7.14, 3.07, 6.48], "O61": [8.52, 9.11, 7.93], "O65": [10.55, 7.0, 1.32], "O66": [4.14, 1.47, 6.38], "O67": [8.42, 3.35, 0.35], "O68": [10.06, 4.2, 3.0], "O69": [8.29, 5.16, 8.72], "O70": [12.25, 11.37, 9.09], "O71": [6.57, 9.09, 4.89], "O72": [3.59, 2.29, 0.29], "O73": [3.94, 10.96, 11.86], "O74": [0.79, 9.41, 6.31], "O75": [3.35, 4.72, 11.53], "O76": [0.78, 9.64, 1.84], "O77": [10.24, 12.81, 6.68], "O78": [3.66, 8.1, 4.67], "O80": [4.9, 10.37, 8.26], "O81": [4.31, 3.91, 2.95], "O82": [9.24, 6.8, 3.95], "O83": [7.48, 9.33, 10.74], "O85": [10.5, 6.44, 6.8], "O86": [9.54, 0.4, 0.58], "O87": [6.77, 10.73, 2.19], "O88": [8.57, 6.52, 11.47], "O89": [9.45, 11.72, 9.43], "O90": [4.86, 9.13, 0.45], "O91": [0.26, 4.34, -0.01], "O92": [3.88, 4.08, 8.72], "O93": [6.45, 7.01, 7.17], "O94": [0.71, 11.26, -0.71], "O95": [9.68, 10.96, 2.72], "O96": [9.22, 2.18, 9.64], "O97": [12.14, 1.52, 11.43], "O99": [1.21, 5.39, 8.51], "O100": [10.78, 4.68, 10.57], "O101": [6.93, -0.72, 7.31], "O102": [5.54, 6.4, 10.1], "O103": [4.47, 4.49, 5.81], "O104": [12.22, 2.61, 8.27], "F105": [11.41, 8.48, 9.51]}}, {"charge": "−1", "unpaired_electrons": 2, "carriers": "some trapped elsewhere in the film", "lowest_of_the_charges_tried_at_fermi_levels": "above 3.98 eV", "formation_energy_in_hse06_ev": 3.42, "formation_energy_in_r2scan_ev": 2.76, "correction_included_in_hse06_ev": 0.03, "bonds_of_the_added_F": "La at 2.51, La at 2.69, La at 2.73, La at 3.01 Å", "atoms_with_most_spin": [{"atom": "La13", "spin": 0.22, "from_the_added_atom_angstrom": 6.9, "bonds": "O at 2.33, O at 2.37, O at 2.37, O at 2.58, O at 2.60, O at 2.95 Å"}, {"atom": "La28", "spin": 0.21, "from_the_added_atom_angstrom": 7.8, "bonds": "O at 2.36, O at 2.37, O at 2.41, O at 2.45, O at 2.51 Å"}, {"atom": "La3", "spin": 0.2, "from_the_added_atom_angstrom": 4.9, "bonds": "O at 2.28, O at 2.35, O at 2.39, O at 2.52, O at 2.58, O at 2.68 Å"}, {"atom": "La9", "spin": 0.14, "from_the_added_atom_angstrom": 6.8, "bonds": "O at 2.30, O at 2.36, O at 2.38, O at 2.44, O at 2.50 Å"}], "other_minima": [{"uncorrected_energy_over_this_in_hse06_ev": 0.45, "unpaired_electrons": 0}], "unpaired_electrons_tried_in_either_method": [0, 2], "starts": {"HSE06": 2, "r²SCAN": 29}, "largest_force_ev_per_angstrom": 0.016, "relaxed_positions_of_atoms_that_moved_over_0.15_angstrom": {"La2": [3.3, 5.71, 4.07], "La3": [11.42, 0.83, 9.36], "La4": [10.45, 8.66, 2.92], "La10": [11.08, 10.54, 11.06], "La11": [7.49, 9.14, 0.32], "La13": [5.92, 4.7, 7.65], "La14": [5.45, 11.3, 13.39], "La15": [8.53, 0.71, 11.48], "La17": [10.71, 2.68, 1.25], "La18": [7.73, 11.0, 4.57], "La19": [4.67, 0.03, 8.09], "La20": [2.99, -0.11, 4.82], "La21": [10.32, 10.45, 7.22], "La22": [5.41, 2.56, 4.7], "La23": [7.52, 7.31, 9.41], "La26": [1.72, 9.4, 4.02], "La27": [8.36, 12.63, 1.83], "La29": [0.83, 7.12, 6.96], "La30": [11.17, 6.89, 11.45], "La31": [8.44, 7.6, 5.94], "La32": [1.08, 3.56, 10.33], "La35": [11.35, 5.42, 4.66], "La36": [4.94, 8.69, 6.51], "La40": [7.97, 1.32, 7.9], "La41": [2.37, 10.28, 7.79], "La42": [5.12, 8.78, 2.8], "O44": [10.17, 1.24, 3.56], "O45": [7.33, 0.9, 4.42], "O46": [3.4, 7.03, 1.85], "O47": [4.22, 1.02, 3.12], "O48": [0.41, 7.51, 3.79], "O49": [9.5, 9.59, 5.25], "O50": [9.75, 9.46, -0.07], "O51": [1.56, 5.25, 5.75], "O52": [6.6, 0.76, 0.86], "O55": [6.76, 0.48, 9.85], "O56": [10.44, 3.44, 6.06], "O57": [3.51, 10.57, 2.55], "O58": [0.86, 1.17, 1.29], "O59": [7.11, 3.07, 6.47], "O61": [8.45, 9.09, 7.87], "O62": [3.6, 10.98, 5.91], "O65": [10.59, 6.91, 1.29], "O66": [4.16, 1.42, 6.33], "O67": [8.41, 3.32, 0.38], "O69": [8.25, 5.11, 8.75], "O71": [6.56, 9.04, 4.85], "O72": [3.68, 2.3, 0.3], "O73": [3.94, 10.93, 11.81], "O74": [0.73, 9.48, 6.33], "O76": [0.74, 9.54, 1.87], "O77": [10.19, 12.8, 6.63], "O78": [3.66, 8.05, 4.65], "O80": [4.92, 10.38, 8.27], "O81": [4.31, 3.89, 2.94], "O82": [9.24, 6.75, 3.95], "O83": [7.52, 9.32, 10.72], "O85": [10.44, 6.43, 6.83], "O86": [9.6, 0.35, 0.6], "O87": [6.71, 10.74, 2.17], "O88": [8.51, 6.51, 11.43], "O89": [9.67, 11.67, 9.37], "O91": [0.55, 4.12, 0.19], "O92": [3.66, 4.11, 8.74], "O95": [9.61, 10.9, 2.71], "O96": [9.31, 2.18, 9.59], "O97": [12.05, 1.59, 11.4], "O98": [3.4, 1.0, 9.77], "O99": [0.9, 5.79, 8.86], "O100": [10.73, 4.64, 10.78], "O101": [6.96, -0.73, 7.29], "O102": [5.51, 6.36, 10.05], "O103": [4.44, 4.41, 5.83], "O104": [12.27, 2.88, 8.59], "F105": [11.3, 8.64, 9.42]}}]}